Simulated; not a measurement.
{"formula": "Sc3MgO", "space_group": "Cm", "property": "relaxed structure and formation energy", "method": {"name": "r²SCAN", "program": "dft", "known_error": "On compounds other than oxides and halides in our tests, it missed measured formation enthalpies by 0.06 eV per atom and volumes by 1.6% on average. Its competing phases and elements may have used any of our builds. Put on one zero, their energies agreed within 0.13 meV per atom in nine of ten, but about one magnetic run in fifty ended in another state."}, "notes": ["A learned potential took the relaxation's first steps, and DFT finished it. No distortion of lower symmetry was looked for, except any that an order of spins or orbitals brings, so the crystal may be unstable against one.", "The hull is built from a list of measured and predicted phases of these elements, in the same method. Most of those were relaxed by a learned potential and then loosely by DFT, which in a few left the potential's cell as it was.", "In our tests the cohesive energies of 22 transition metals missed by 0.4 eV per atom on average, and a compound carries its elements' errors in proportion.", "The states at the Fermi level are averaged over about 0.1 eV.", "A label such as Sc1 counts that element's sites, in the structure's order.", "The formation energy is relative to hcp Sc (ferromagnetic in r²SCAN, unlike the real metal; the moments lower that metal by about 40 meV per Sc atom), hcp Mg and O₂ molecules.", "r²SCAN can give a metal moments that are too large, or that the real one lacks, and can choose the wrong order."], "caution": "Some of these results are doubtful; see the notes after them.", "structure": {"cell": {"a": 10.6, "b": 6.417, "c": 5.928, "beta": 91.14}, "sites": [["Sc", "2a", 0, 0, 0], ["Sc", "2a", 0.2566, 0, 0.6934], ["Sc", "4b", 0.0053, 0.2416, 0.4837], ["Sc", "4b", 0.2609, 0.2532, 0.1989], ["Mg", "2a", 0.5077, 0, 0.0049], ["Mg", "2a", 0.7412, 0, 0.6885], ["O", "2a", 0.0632, 0, 0.6829], ["O", "2a", 0.8934, 0, 0.2998]], "relaxed_in": "r²SCAN", "before_relaxation": {"source": "a calculated one from the Alexandria database", "space_group": "Cm", "cell": {"a": 10.595, "b": 6.442, "c": 5.944, "beta": 90.95}, "sites": [["Sc", "2a", 0, 0, 0], ["Sc", "2a", 0.2579, 0, 0.6909], ["Sc", "4b", 0.0043, 0.2416, 0.4822], ["Sc", "4b", 0.259, 0.2517, 0.1959], ["Mg", "2a", 0.5052, 0, 0.0057], ["Mg", "2a", 0.7418, 0, 0.6857], ["O", "2a", 0.0641, 0, 0.6822], ["O", "2a", 0.8929, 0, 0.3018]]}}, "values": {"formation_energy_eV_per_atom": -1.238, "energy_above_hull_meV_per_atom": 86, "cohesive_energy_eV_per_atom": 4.56, "band_gap_eV": 0.0, "states_at_fermi_level_per_eV_per_atom": 0.76, "unenhanced_sommerfeld_coefficient_mJ_per_K2_per_mol_of_atoms": 1.8, "density_g_per_cm3": 2.89, "volume_Å3_per_atom": 20.16, "magnetic_order": "ferromagnetic", "kind_of_order_is_decided_in_this_method": false, "net_moment_μB_per_formula_unit": 0.21, "dimensions_of_bonding": 3, "is_polar": true, "nearest_neighbours_Å": {"Sc–O": 2.01, "Mg–O": 2.84, "Mg–Mg": 3.13}, "neighbours": {"Sc1": "2 O at 2.01 and 2.13 Å (167° apart), 3 Mg (2 at 3.21 and 1 at 3.28 Å) and 9 Sc at 3.23 to 3.43 Å", "Sc2": "1 O at 2.05 Å, 3 Mg at 3.21 Å and 9 Sc at 3.30 to 3.41 Å", "Sc3": "2 O at 2.04 and 2.22 Å (85° apart), 8 Sc at 3.06 to 3.43 Å and 4 Mg at 3.22 to 3.51 Å", "Sc4": "1 O at 2.19 Å, 8 Sc at 3.06 to 3.41 Å and 4 Mg at 3.30 to 3.42 Å", "Mg1": "1 Mg at 3.13 Å and 11 Sc at 3.21 to 3.51 Å", "Mg2": "1 O at 2.84 Å and 1 Mg at 3.13 Å [1 more O at 3.41 Å]", "O1": "4 Sc (1 at 2.01, 2 at 2.04 and 1 at 2.05 Å) [OSc₄ tetrahedron, angles 99 to 116°]", "O2": "5 Sc (1 at 2.13, 2 at 2.19 and 2 at 2.22 Å) and 1 Mg at 2.84 Å [OSc₅ square pyramid]"}, "lowest_mixture_of_other_formulas": [{"formula": "Sc4Mg3", "space_group": "I4/mmm", "share_of_atoms": 0.467, "formation_energy_eV_per_atom": -0.036, "structure_is_from": "Alexandria"}, {"formula": "Sc2O3", "space_group": "Ia-3", "share_of_atoms": 0.333, "formation_energy_eV_per_atom": -3.857, "structure_is_from": "the Materials Project"}, {"formula": "Sc", "share_of_atoms": 0.2}], "energy_above_that_mixture_meV_per_atom": 65}, "notes_on_the_results": {"notes": ["The crystal lies 86 meV per atom above another structure of this formula, one from OQMD in space group Pm-3m. That structure has a formation energy of −1.324 eV per atom and 18.0 Å³ per atom, and is listed with 5 atoms in its primitive cell. On its own mesh of k-points, that structure's gap is zero in r²SCAN.", "The magnetic order is undecided, since no order with opposed spins was tried."]}, "run_times": {"relaxation_and_ground_state": ["The learned potential PET-MAD, first guess at the structure, which DFT may not use (10 atoms): 13 s on 4 vCPUs (AMD EPYC).", "r²SCAN single point, 2 runs (10 atoms): 32 s (180 k-points, light settings) and 68 s (50 k-points, spin-polarised) on 4 vCPUs (Intel Xeon).", "r²SCAN single point, 4 runs (10 atoms): from 15 s (448 k-points) to 36 s (448 k-points, spin-polarised) on 16 vCPUs, summing to 1.8 min.", "r²SCAN relaxation, 2 runs (10 atoms, 192 k-points): 22 s (4 steps) and 32 s (spin-polarised, 5 steps) on 16 vCPUs.", "r²SCAN single point with band energies (10 atoms, 448 k-points, bands at 331 k-points, spin-polarised): 2.0 min on 16 vCPUs (Intel Xeon).", "Together these used 83 vCPU-minutes."]}}